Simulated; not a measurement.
{"kind": "the pinning of a ferroelectric domain wall by a point defect", "material": "HfO₂", "phase": "the polar orthorhombic phase (Pca2₁), with its long axis a, its polar and spacer layers of oxygen stacked along b, and its polar axis c. Its non-polar parent is taken as the cubic fluorite", "condition": "on its own relaxed lattice", "wall": "180° wall on (010), with the tetragonal pattern reversed and the polar layers in register, which is locally Pbca", "domains": "B is A under the operation (a,b,−c) about a cation's site of the cubic fluorite. The tetragonal pattern is the oxygen columns' alternating shift along a.", "route": "As the wall moves, the threefold oxygens pass through the cations' plane, into the next tetrahedron along c. A layer that is half switched shears towards the monoclinic phase, and isn't counted as a form of this wall.", "defect": "Al in place of Hf paired with a vacancy of O, with a charge of +1", "site": "at (0, 0, 0) and (−0.25, −0.25, 0.25) of the non-polar parent's cell. The oxygen's site has 3 cation neighbours in A and 3 in B", "method": "Plane-wave PAW DFT at 0 K, with no applied field and no zero-point energy, in our DFT code, whose builds are named with the runs below. The main method is r²SCAN+rVV10, on whose forces the structures were relaxed. The periodic cell has 168 sites and two walls, and is 35 Å long. Its vectors are held at the clean cell's, midway through a step. The defect repeats every 7.3 Å along the wall, one to 53 Å², and every energy is for that area. A uniform background balances its charge, with no correction. Its images make a charged sheet, whose field can attract a wall that is more polarisable than a domain. One wall was put at 4 places, 5.0 Å apart. At each, the defect began on its own site, wherever the switching had carried that, and its diffusion wasn't searched. Deep in a domain the defect lies 11.9 Å or more from either wall. Each time DFT relaxed it, the learned potential PET-MAD then relaxed 11 shaken copies, and DFT tried the lowest other forms that it found, and those from the wall's other places, if any. PET-MAD also relaxed up to 24 starts each time with one nearby oxygen moved by about 1 Å. DFT tried up to three low forms from those, and any like forms from the other places, short of a hop, which lowered none of the structures. Switching carries one part of the defect along, and a wall that leaves it behind wasn't calculated. A wall's stated distance leaves out any slide or lean of under a fifth of a step. At its lowest place, the host's moves and any empty site count from a clean cell whose wall lies only about there, which can shift them by 0.1 Å or more. A climbing elastic band joins each place to the next. It began on the clean wall's path, and on another too where PET-MAD found a lower one from other orders of the moving rows. The values in r²SCAN, PBEsol, LDA and HSE06 are single points on the main method's structures, stretched to each one's own lattice, which tend to agree better than separate relaxations would. Our DFT code's energies are on a shifted 2×2×1 k-mesh, at a cutoff of 540 eV (510 in HSE06). Its search for lower electronic states was on for each of those points, which were closed shells, without spin.", "numerical_checks": "For 55 cases in AlN, GaN and ZnO, a cell of 1.5 or 2 times the area, with longer columns, changed 54 bindings by 0.012 eV on average (7% of their mean size, and 0.15 eV at most, though some under 0.04 eV rose by half or more), and one by 0.22 eV, or 46% (GaN's N vacancy with a charge of +3, which took another form in the wider cell). But the barrier through the defect, less the clean wall's, fell in 46 of the 47 that have one, on average by about 100% of its mean size, and in nine enough to change its sign. For three defects in PbTiO₃, at 2.25 times the area, those two changes were 27% and 87%. For six at HfO₂'s Pbca wall, at twice the area, they were 7% and 104%, and for a charged vacancy the second changed sign. At another of HfO₂'s (010) walls three bindings fell by 8 to 38%, most for a charged vacancy that had held the wall partway through a step. So barriers, and such bindings, hold only for the cell that is named. Other walls of fluorites, and the niobates, hadn't been compared so. In 16 cases VASP's bindings on the same structures differed by 4% on average. Three times as many shaken copies changed none of 15 defects in AlN, HfO₂ and PbTiO₃ by over 1 meV, but shakes can miss a lower form altogether. Only fluorites can have had such starts, and the method says if they did. ", "series": ["The 180° wall on (010), with the tetragonal pattern reversed and the polar layers in register, which is locally Pbca, moving so that the threefold oxygens pass through the cations' plane, into the next tetrahedron along c, in HfO₂, on its own relaxed lattice, with a defect at (0, 0, 0) and (−0.25, −0.25, 0.25) of the non-polar parent's cell, in a supercell of 168 sites, changing the defect", "The 180° wall on (010), with the tetragonal pattern reversed and the polar layers in register, which is locally Pbca, moving so that the threefold oxygens pass through the cations' plane, into the next tetrahedron along c, with Al in place of a cation paired with a vacancy of O, with a charge of +1, at (0, 0, 0) and (−0.25, −0.25, 0.25) of the non-polar parent's cell, in a supercell of 168 sites, changing the crystal"], "lab_check": "No measured wall energy, barrier or binding energy was found for HfO₂ or ZrO₂, so these values are unchecked. Of the first twelve 180° walls calculated in Hf₀.₅Zr₀.₅O₂, the main method's lowest is the one that is locally Pbca, which is the one that has been imaged (PMC8814215). That is a weak test, since earlier calculations agree. A preprint's line scans find more La at two of HfO₂'s walls than in the domains (arXiv:2603.15041), and our mark, set beforehand, was that La paired with a vacancy binds by over 0.05 eV at more than half of the walls. It does so at four of the six that were calculated, one of them by only 0.07 eV, and the other two give no binding, since the vacancy hops. That too is weak, as it tests only a sign, and our rule for telling a hop was settled after those runs.", "doubts": ["Some of these results are doubtful; see the notes after them."], "frame": "The wall lies in the xy plane, with the domain A above it and B below, and a step moves it upwards, so that B grows. From the non-polar parent, A's cations are shifted against its anions towards +x, and B's towards −x, and at a 90° wall both towards +z as well. A row is a line of atoms along x.", "meanings": "The binding energy is how far the lowest of the wall's places lies below the defect deep in the domain that it prefers. It's about zero or negative for a defect that repels the wall. It's counted from the named site, and another may be far lower even in a domain. The highest climb is the largest rise from any place to a later one as the wall passes, where steps beyond those calculated are taken to have the clean barrier.", "binding_energy_eV": {"r²SCAN+rVV10": 0.031, "r²SCAN": -0.026, "PBEsol": -0.006, "LDA": 0.062, "HSE06": -0.027}, "energy_deep_in_B_less_that_deep_in_A_eV": {"r²SCAN+rVV10": 0.0, "r²SCAN": 0.0, "PBEsol": 0.001, "LDA": 0.001, "HSE06": -0.001}, "clean_wall's_barrier_eV": {"r²SCAN+rVV10": 0.826, "r²SCAN": 0.856, "PBEsol": 0.806, "LDA": 0.84, "HSE06": 0.93}, "highest_climb_to_pass_the_defect_upwards_and_downwards_eV": {"r²SCAN+rVV10": [1.037, 1.069], "r²SCAN": [1.073, 1.074], "PBEsol": [0.995, 0.994], "LDA": [1.013, 1.075], "HSE06": [1.144, 1.145]}, "agreement": "The methods disagree on the sign of the defect's binding energy to the wall, and span 144% of the largest value. The methods agree on the sign of the highest climb to pass the defect, in the harder direction, less the clean wall's barrier, and span 22% of the largest value.", "as_the_wall_passes": {"states": ["defect deep in A", "wall 8.1 Å below the pair's middle", "top of band 1", "wall 1.5 Å below the pair's middle", "top of band 2", "wall 1.9 Å above the pair's middle", "top of band 3", "wall 6.9 Å above the pair's middle", "defect deep in B"], "energies_eV": {"r²SCAN+rVV10": [0.0, 0.025, 1.037, 0.055, 0.57, 0.084, 0.792, -0.031, 0.0], "r²SCAN": [0.0, 0.025, 1.073, 0.128, 0.659, 0.146, 0.882, 0.053, 0.0], "PBEsol": [0.0, 0.024, 0.995, 0.093, 0.588, 0.103, 0.795, 0.006, 0.001], "LDA": [0.0, 0.024, 1.013, 0.04, 0.54, 0.047, 0.769, -0.062, 0.001], "HSE06": [0.0, 0.026, 1.144, 0.18, 0.743, 0.194, 0.995, 0.114, -0.001]}}, "in_r²SCAN+rVV10": {"clean_wall_energy_mJ_per_m2": -39, "single_domain": {"lattice_Å": {"a": 5.231, "b": 5.018, "c": 5.043}, "change_of_polarisation_as_the_wall_passes_by_Berry_phases_µC_per_cm2": 136.1}, "deep_in_A": {"Al in place of Hf": {"distances_to_the_nearest_counter_ions_Å": [1.82, 1.87, 1.92, 1.93, 1.95, 2.63, 3.43, 3.46], "Bader_charge": 2.58}, "a vacancy of O": {"distances_of_the_nearest_counter_ions_from_the_empty_site_Å": [2.26, 2.38, 2.5, 3.22]}, "from_the_first_part_to_the_second_Å": [1.0, -1.2, -1.95], "furthest_move_of_a_host_atom": "O, by 0.37 Å"}, "deep_in_B": {"Al in place of Hf": {"distances_to_the_nearest_counter_ions_Å": [1.82, 1.86, 1.92, 1.93, 1.95, 2.63, 3.43, 3.46], "Bader_charge": 2.58}, "a vacancy of O": {"distances_of_the_nearest_counter_ions_from_the_empty_site_Å": [2.26, 2.38, 2.5, 3.21]}, "from_the_first_part_to_the_second_Å": [-1.0, -1.2, -1.95], "furthest_move_of_a_host_atom": "O, by 0.37 Å"}, "at_the_lowest_of_the_wall's_places": {"Al in place of Hf": {"distances_to_the_nearest_counter_ions_Å": [1.81, 1.87, 1.88, 1.9, 1.96, 2.99, 3.17, 3.49], "Bader_charge": 2.59}, "a vacancy of O": {"distances_of_the_nearest_counter_ions_from_the_empty_site_Å": [2.14, 2.39, 2.43, 3.27]}, "from_the_first_part_to_the_second_Å": [-0.55, -0.97, -2.16], "furthest_move_of_a_host_atom": "O, by 0.89 Å"}}, "from_the_last_filled_level_to_the_first_empty_one_on_the_k-mesh_deep_in_A_deep_in_B_and_at_the_lowest_place_eV": {"about": "The charged sheet bends the bands across this cell, which can narrow these by 1 eV or more, and in a squat cell its images can widen them. So they're neither the crystal's gap nor a lone defect's level.", "r²SCAN+rVV10": [3.94, 3.93, 4.37], "HSE06": [5.04, 5.04, 5.45], "with_the_walls_and_no_defect": {"r²SCAN+rVV10": 5.1, "HSE06": 6.25}}, "structure_in_r²SCAN+rVV10": {"about": "The atoms within 3.9 Å of the first-named part of the defect at the lowest of the wall's places, in Å from it.", "atoms": ["Al 0.000 0.000 0.000", "O -0.167 0.867 -1.578", "O -1.261 1.070 0.876", "O 1.254 1.108 0.845", "O 1.221 -1.377 0.468", "O -1.224 -1.473 0.431", "O -0.631 -0.849 2.797", "Hf -2.537 -0.388 1.854", "O 2.864 0.361 -1.316", "Hf 0.032 2.590 1.863", "Hf 2.559 -0.382 1.868", "Hf 0.009 -2.619 1.922", "Hf -2.646 2.233 -0.321", "Hf 2.656 2.218 -0.380", "O -3.134 0.454 -1.468", "O -0.265 -3.253 -1.305", "O 2.102 -2.213 -2.154", "Hf 0.277 2.270 -3.040", "O -1.272 3.599 0.477", "Hf 2.397 -2.998 -0.321", "Hf -2.387 -3.013 -0.380"]}, "notes_on_the_results": {"doubts": ["From 1 of its places all or part of the flat wall leant or moved, as it relaxed or in the search for lower forms.", "Band 1 has more humps than its images resolve, so a lower form or path may have been missed."]}, "run_times": ["r²SCAN+rVV10 relaxation of the unit cell in our DFT code, with starts or steps proposed by the learned potential PET-MAD, and its Berry phases (12 atoms): 73 s on 8 vCPUs (AMD EPYC).", "r²SCAN+rVV10 relaxations and elastic bands of a clean wall in our DFT code, with starts or steps proposed by the learned potential PET-MAD (84 atoms): 2,595 s on 8 vCPUs (AMD EPYC).", "r²SCAN+rVV10 single points in our DFT code, with a search for lower electronic states, 2 runs (84 to 168 atoms): 558 to 1,245 s each on 8 vCPUs (AMD EPYC).", "r²SCAN+rVV10 relaxations and elastic bands of the clean wall in the defect's cell, in our DFT code, with starts or steps proposed by the learned potential PET-MAD (168 atoms): 2,444 s on 16 vCPUs (AMD EPYC).", "r²SCAN+rVV10 relaxations of the defect with the wall at one place, in our DFT code, with starts or steps proposed by the learned potential PET-MAD, 6 runs (167 atoms): 281 to 521 s each on 16 vCPUs (AMD EPYC).", "r²SCAN+rVV10 relaxations in our DFT code, where the defect's forms at the wall's places differed, from each other's (167 atoms): 2,088 s on 16 vCPUs (AMD EPYC).", "a search by the learned potential PET-MAD for forms of the defect with one anion moved far, and r²SCAN+rVV10 relaxations in our DFT code of any low ones, 6 runs (167 atoms): 210 to 810 s each on 16 vCPUs (AMD EPYC, Intel Xeon).", "r²SCAN+rVV10 elastic bands of one step of the wall, in our DFT code, with starts or steps proposed by the learned potential PET-MAD, 3 runs (167 atoms): 1,034 to 1,657 s each on 16 vCPUs (AMD EPYC, Intel Xeon).", "r²SCAN relaxation of the unit cell in our DFT code, with starts or steps proposed by the learned potential PET-MAD, and its Berry phases (12 atoms): 61 s on 8 vCPUs (AMD EPYC).", "r²SCAN single points in our DFT code, with a search for lower electronic states (168 atoms): 1,211 s on 8 vCPUs (AMD EPYC).", "PBEsol relaxation of the unit cell in our DFT code, with starts or steps proposed by the learned potential PET-MAD, and its Berry phases (12 atoms): 63 s on 8 vCPUs (AMD EPYC).", "PBEsol single points in our DFT code, with a search for lower electronic states (168 atoms): 417 s on 8 vCPUs (AMD EPYC).", "LDA relaxation of the unit cell in our DFT code, with starts or steps proposed by the learned potential PET-MAD, and its Berry phases (12 atoms): 55 s on 8 vCPUs (AMD EPYC).", "LDA single points in our DFT code, with a search for lower electronic states (168 atoms): 275 s on 8 vCPUs (AMD EPYC).", "HSE06 relaxation of the unit cell in our DFT code, with starts or steps proposed by the learned potential PET-MAD (12 atoms): 63 s on 8 vCPUs (AMD EPYC).", "HSE06 single points in our DFT code, with a search for lower electronic states (168 atoms): 107 s on one H200.", "r²SCAN+rVV10 single points in our DFT code, with a search for lower electronic states (167 atoms): 3,027 s on 16 vCPUs (Intel Xeon).", "r²SCAN single points in our DFT code, with a search for lower electronic states (167 atoms): 4,343 s on 16 vCPUs (Intel Xeon).", "PBEsol single points in our DFT code, with a search for lower electronic states (167 atoms): 413 s on 16 vCPUs (AMD EPYC).", "LDA single points in our DFT code, with a search for lower electronic states (167 atoms): 370 s on 16 vCPUs (AMD EPYC).", "HSE06 single points in our DFT code, with a search for lower electronic states (167 atoms): 18,603 s on 16 vCPUs (Intel Xeon)."]}